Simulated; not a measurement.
{"material": "amorphous SiO₂/largely crystalline HfO₂ with an oxide layer of 75% Al and 25% Eu", "family": "dipole layers between amorphous silica and largely crystalline hafnia", "design": {"dopant": "Eu", "codopant": "Al", "share": 75}, "added_cations_1e14_per_cm2": {"Al": 5.44, "Eu": 1.81}, "method": "Learned potentials made this structure. NEP89 quenched the two films, and PET-MAD relaxed them, and then, with every mass set to 25 u, melted the middle of the stack at 5000 K, held it at 3200 K for 4.5 ps, cooled it to 1400 K in 9 ps and then to 100 K, and relaxed it. r²SCAN in VASP at 420 eV (PAW, Γ point, dipole correction) then relaxed it for up to 12 steps, towards 0.12 eV/Å. Atoms tagged 0 stayed where the potentials put them, and those tagged 2 moved as one body. A threshold shift is the vacuum step of a blank, which is the same stack with a layer of HfO₂, less this stack's. The learned potential is poor for open 4f shells, so it melted Y in place of Eu, and only the DFT relaxation tells the two apart. There Eu is trivalent, with its 4f electrons held in the core, so their levels are left out of the gap. Our DFT code has no PAW file of Eu, Gd or Yb with 4f in the core, so VASP calculated these cells. The undoped ones are our DFT code's.", "check_against_measurements": "This method missed its check: for six elements, differences between mean shifts were 0.32 V off, where 0.25 was allowed and predicting no change gives 0.44. That supports a large change's direction, and not its size. The other quantities are unchecked. Measured with Al alone, in other stacks: +40 mV for each 10¹⁴/cm² (Suarez-Segovia et al., IEEE Electron Device Letters), and +0.12 V for 0.56 nm of its oxide (Zheng et al., IEEE Transactions on Electron Devices, 2022). No measured shift was compared for Eu.", "limits": "There is no silicon channel, gate metal or fixed charge, and the layer was put at the interface by hand. The potentials have no explicit long-range electrostatics. PET-MAD's energies favour large dipoles more than r²SCAN's do, so it probably exaggerates differences between layers. The slab's free faces can set its gap. The melt's height is fixed by an assumed volume for each oxide, which the added thickness mostly repeats.", "note": "This is one small glass. Its step scatters from glass to glass by 0.6 to 1.2 V, depending on the layer, so only the mean of many is a prediction. A state's shares are of its weight inside VASP's PAW spheres, and another division would give other shares.", "zero_of_the_shifts": "The blank only adds HfO₂ to HfO₂, which should shift nothing, yet its vacuum step lies 0.26 ± 0.05 V from that of the stack with no layer, for an unknown cause. So the zero of these shifts is unsure by about that much, and those from the blank were mostly more negative than the measured ones.", "threshold_shift_of_all_cells_V": {"mean": 0.061, "standard_error": 0.088, "cells": 125, "mean_from_the_stack_with_no_layer": 0.329}, "r2SCAN": {"vacuum_step_hafnia_less_silica_eV": -1.401, "slab_gap_eV": 4.205, "highest_filled_state_shares": {"O": 0.93, "Si": 0.0, "Hf": 0.07, "Al": 0.0, "Eu": 0.0}, "lowest_empty_state_shares": {"O": 0.15, "Si": 0.0, "Hf": 0.85, "Al": 0.0, "Eu": 0.0}, "threshold_shift_V": -0.217, "largest_force_left_eV_per_angstrom": 0.074, "dopants": {"Al": {"effective_coordination_number": 4.06, "oxygen_bond_angstrom": 1.78, "share_of_its_oxygens_on_Si": 0.52, "share_of_its_oxygens_on_Hf": 0.52}, "Eu": {"effective_coordination_number": 4.98, "oxygen_bond_angstrom": 2.345, "share_of_its_oxygens_on_Si": 0.45, "share_of_its_oxygens_on_Hf": 0.55}}, "Si_O_Si_bridges": 39, "oxygens_on_one_Si": 18, "O_O_bonds": 0}, "structure_from_the_learned_potentials": {"cell_angstrom": [10.5, 10.5, 29.0], "elements": "O O O O O O Si Si O Si Si O Si Si O O O Si O O O O O Si O Si O O O O O O Si O O Si Si Si O Si O O O O Si O O O Si O O Si Si Si O Si O O O Si O Si O O O Si O O O Si O O O Hf O Hf O O Hf O O O O O Hf Hf O O O O O O Hf O Hf O O O O Hf O O O O O O Hf Hf Hf Hf O O Hf O O O Hf Hf O O O Hf O O O Hf Hf Hf O Hf O O O Hf Hf O O Hf O O O O O Hf O Al O O Al O O Al O O Al Al O Al O O O Eu Eu O", "tags": "01001011010111000000111110000110010111011001010100001110001000111111111121122112221212221211211211112221111212112222212221212222212112111211211111111111111111111111", "positions_angstrom": [[6.141, 8.973, 7.498], [10.307, 3.132, 12.147], [9.391, 1.949, 9.258], [10.166, 5.298, 6.452], [0.682, 7.641, 10.046], [6.963, 2.756, 8.61], [8.343, 3.202, 9.35], [2.261, 8.828, 12.807], [1.742, 6.793, 5.68], [4.507, 8.727, 10.641], [8.683, 5.002, 7.058], [7.564, 10.098, 13.521], [8.68, 3.357, 12.33], [2.337, 1.793, 16.697], [5.403, 3.307, 6.653], [3.148, 7.397, 7.857], [1.824, 9.548, 8.181], [3.17, 6.574, 6.452], [3.683, 3.306, 8.63], [4.172, 9.455, 9.247], [4.826, 0.832, 13.431], [8.078, 2.077, 13.113], [8.748, 8.14, 11.071], [3.632, 3.398, 10.318], [4.296, 7.101, 10.469], [0.199, 6.823, 6.202], [8.494, 9.266, 6.774], [4.538, 7.1, 5.724], [6.724, 8.22, 5.203], [4.071, 2.054, 11.131], [2.13, 1.987, 12.99], [7.877, 6.436, 6.837], [0.592, 8.653, 8.768], [2.172, 3.775, 11.024], [10.077, 9.801, 9.251], [9.039, 0.409, 9.732], [10.33, 7.814, 11.438], [5.167, 8.842, 16.81], [7.638, 0.006, 9.012], [7.182, 7.754, 11.313], [3.707, 2.007, 15.905], [3.407, 5.007, 6.704], [8.854, 4.558, 8.632], [10.255, 6.552, 12.434], [5.357, 8.448, 6.141], [8.314, 4.603, 13.243], [4.016, 9.436, 6.483], [1.831, 3.232, 17.401], [8.147, 7.855, 5.992], [7.968, 3.675, 6.373], [6.979, 1.038, 6.665], [7.304, 10.127, 7.486], [3.981, 2.027, 12.795], [5.306, 5.896, 10.052], [2.584, 7.335, 13.238], [4.506, 4.257, 7.619], [0.11, 7.644, 7.604], [5.345, 5.358, 8.533], [6.104, 8.926, 10.901], [3.329, 9.028, 7.932], [9.567, 7.525, 5.224], [6.842, 2.643, 7.001], [8.008, 3.502, 10.884], [5.938, 9.114, 15.346], [3.441, 9.26, 11.722], [8.686, 0.564, 12.92], [1.46, 4.598, 13.548], [1.071, 1.47, 15.716], [6.791, 6.404, 10.437], [1.374, 3.428, 12.425], [8.964, 0.396, 11.341], [2.245, 9.927, 13.974], [10.411, 3.552, 23.795], [1.626, 0.729, 19.68], [10.494, 5.039, 20.176], [10.409, 10.243, 22.27], [5.159, 9.124, 21.983], [5.196, 9.965, 18.037], [5.533, 6.83, 19.628], [5.158, 6.402, 21.784], [5.16, 3.873, 21.974], [6.907, 3.553, 23.793], [7.001, 5.178, 20.134], [8.659, 9.128, 21.977], [5.406, 0.984, 19.594], [6.909, 4.991, 22.264], [10.412, 6.359, 23.735], [10.407, 1.109, 23.747], [8.486, 3.042, 17.962], [1.658, 9.123, 21.978], [6.909, 2.498, 19.98], [5.798, 7.426, 17.365], [1.658, 7.65, 23.367], [3.022, 5.25, 20.206], [4.848, 5.719, 16.512], [8.66, 3.878, 21.981], [10.181, 10.445, 20.163], [3.604, 10.399, 20.09], [8.839, 8.492, 17.311], [8.754, 9.21, 19.085], [5.167, 1.152, 21.786], [8.659, 6.405, 21.781], [3.406, 8.799, 23.797], [7.351, 7.742, 19.664], [2.431, 0.603, 17.793], [1.491, 5.73, 18.145], [6.724, 3.866, 18.473], [1.659, 2.404, 23.372], [8.834, 6.146, 19.673], [5.158, 7.652, 23.37], [8.185, 6.819, 15.046], [7.112, 10.437, 20.052], [10.411, 4.989, 22.264], [3.41, 6.356, 23.739], [1.664, 6.4, 21.781], [10.407, 8.8, 23.794], [3.409, 10.237, 22.269], [1.237, 4.921, 16.301], [6.908, 6.359, 23.738], [6.909, 8.801, 23.796], [8.66, 1.158, 21.786], [1.745, 3.884, 19.452], [1.661, 3.871, 21.977], [9.984, 0.628, 13.89], [3.41, 3.55, 23.794], [3.41, 4.989, 22.264], [8.658, 7.655, 23.366], [5.161, 2.405, 23.368], [3.412, 1.108, 23.738], [8.823, 1.71, 19.613], [1.655, 1.151, 21.789], [10.12, 7.674, 19.656], [2.931, 2.375, 19.77], [6.909, 10.243, 22.271], [9.712, 5.658, 14.086], [1.687, 9.032, 19.053], [5.954, 4.065, 16.372], [8.66, 2.405, 23.372], [8.875, 0.543, 18.008], [0.278, 2.357, 19.583], [6.914, 1.11, 23.746], [6.68, 1.423, 15.572], [8.358, 5.725, 17.793], [1.716, 7.078, 19.679], [5.439, 2.258, 18.039], [6.668, 7.536, 14.481], [5.117, 5.247, 18.494], [3.098, 5.278, 15.688], [5.369, 2.374, 16.26], [0.046, 6.489, 15.858], [4.267, 3.466, 13.391], [6.171, 0.22, 14.372], [0.715, 8.967, 12.184], [3.76, 7.732, 19.419], [8.963, 6.934, 16.628], [3.335, 9.326, 18.451], [10.098, 3.957, 15.447], [1.216, 0.767, 14.102], [5.312, 6.454, 14.744], [4.62, 4.627, 10.84], [3.579, 8.61, 16.789], [3.63, 5.546, 13.438], [9.074, 1.986, 16.109], [6.847, 7.423, 12.814]]}, "structure_after_r2SCAN": {"cell_angstrom": [10.5, 10.5, 29.0], "elements": "O O O O O O Si Si O Si Si O Si Si O O O Si O O O O O Si O Si O O O O O O Si O O Si Si Si O Si O O O O Si O O O Si O O Si Si Si O Si O O O Si O Si O O O Si O O O Si O O O Hf O Hf O O Hf O O O O O Hf Hf O O O O O O Hf O Hf O O O O Hf O O O O O O Hf Hf Hf Hf O O Hf O O O Hf Hf O O O Hf O O O Hf Hf Hf O Hf O O O Hf Hf O O Hf O O O O O Hf O Al O O Al O O Al O O Al Al O Al O O O Eu Eu O", "tags": "01001011010111000000111110000110010111011001010100001110001000111111111121122112221212221211211211112221111212112222212221212222212112111211211111111111111111111111", "positions_angstrom": [[6.141, 8.973, 7.498], [10.401, 3.155, 12.2], [9.391, 1.949, 9.258], [10.166, 5.298, 6.452], [0.717, 7.635, 10.028], [6.963, 2.756, 8.61], [8.347, 3.205, 9.363], [2.336, 8.752, 12.816], [1.742, 6.793, 5.68], [4.55, 8.716, 10.628], [8.683, 5.002, 7.058], [7.702, 10.033, 13.461], [8.758, 3.359, 12.361], [2.573, 1.714, 16.654], [5.403, 3.307, 6.653], [3.148, 7.397, 7.857], [1.824, 9.548, 8.181], [3.17, 6.574, 6.452], [3.683, 3.306, 8.63], [4.172, 9.455, 9.247], [4.963, 0.749, 13.392], [8.183, 2.05, 13.117], [8.802, 8.093, 11.111], [3.69, 3.362, 10.316], [4.342, 7.084, 10.474], [0.199, 6.823, 6.202], [8.494, 9.266, 6.774], [4.538, 7.1, 5.724], [6.724, 8.22, 5.203], [4.163, 2.012, 11.104], [2.241, 1.946, 12.984], [7.877, 6.436, 6.837], [0.592, 8.653, 8.768], [2.237, 3.72, 11.021], [10.077, 9.801, 9.251], [9.047, 0.41, 9.722], [10.392, 7.743, 11.438], [5.487, 8.721, 16.803], [7.638, 0.006, 9.012], [7.226, 7.729, 11.296], [3.953, 1.94, 15.878], [3.407, 5.007, 6.704], [8.854, 4.558, 8.632], [10.363, 6.423, 12.347], [5.357, 8.448, 6.141], [8.433, 4.588, 13.314], [4.016, 9.436, 6.483], [2.09, 3.161, 17.345], [8.147, 7.855, 5.992], [7.968, 3.675, 6.373], [6.979, 1.038, 6.665], [7.304, 10.127, 7.486], [4.107, 1.953, 12.771], [5.345, 5.88, 10.051], [2.688, 7.269, 13.248], [4.506, 4.257, 7.619], [0.11, 7.644, 7.604], [5.345, 5.358, 8.533], [6.155, 8.905, 10.862], [3.329, 9.028, 7.932], [9.567, 7.525, 5.224], [6.842, 2.643, 7.001], [8.072, 3.507, 10.913], [6.188, 9.012, 15.318], [3.483, 9.225, 11.716], [8.803, 0.546, 12.906], [1.626, 4.577, 13.566], [1.286, 1.399, 15.694], [6.837, 6.382, 10.41], [1.488, 3.405, 12.448], [9.05, 0.396, 11.326], [2.342, 9.854, 13.98], [10.797, 3.452, 23.734], [1.98, 0.64, 19.627], [10.874, 4.962, 20.129], [10.796, 10.142, 22.208], [5.546, 9.024, 21.921], [5.532, 9.846, 18.023], [5.914, 6.738, 19.586], [5.545, 6.302, 21.722], [5.546, 3.772, 21.912], [7.294, 3.453, 23.731], [7.386, 5.076, 20.075], [9.046, 9.027, 21.916], [5.769, 0.856, 19.56], [7.296, 4.891, 22.202], [10.798, 6.258, 23.674], [10.794, 1.009, 23.685], [8.805, 3.014, 18.014], [2.045, 9.022, 21.917], [7.224, 2.375, 19.962], [6.129, 7.31, 17.362], [2.045, 7.55, 23.306], [3.373, 5.131, 20.149], [5.124, 5.605, 16.535], [9.047, 3.777, 21.92], [10.546, 10.347, 20.114], [3.958, 10.304, 20.044], [9.175, 8.477, 17.253], [9.121, 9.122, 19.049], [5.553, 1.051, 21.724], [9.046, 6.305, 21.719], [3.793, 8.698, 23.736], [7.74, 7.634, 19.612], [2.695, 0.514, 17.734], [1.826, 5.659, 18.086], [7.004, 3.725, 18.475], [2.046, 2.303, 23.31], [9.206, 6.039, 19.592], [5.545, 7.551, 23.308], [8.49, 6.825, 14.967], [7.479, 10.322, 20.022], [10.798, 4.889, 22.202], [3.796, 6.256, 23.678], [2.05, 6.3, 21.72], [10.794, 8.7, 23.733], [3.796, 10.136, 22.208], [1.521, 4.872, 16.25], [7.295, 6.259, 23.677], [7.296, 8.7, 23.734], [9.047, 1.057, 21.725], [2.084, 3.788, 19.389], [2.048, 3.77, 21.916], [10.115, 0.615, 13.865], [3.797, 3.45, 23.733], [3.797, 4.888, 22.203], [9.045, 7.555, 23.304], [5.547, 2.305, 23.307], [3.798, 1.008, 23.677], [9.176, 1.64, 19.604], [2.042, 1.05, 21.727], [10.474, 7.577, 19.599], [3.263, 2.277, 19.683], [7.296, 10.143, 22.209], [9.969, 5.546, 14.054], [2.043, 8.919, 19.041], [6.225, 3.951, 16.381], [9.046, 2.304, 23.311], [9.19, 0.492, 18.01], [0.626, 2.266, 19.559], [7.3, 1.01, 23.685], [6.867, 1.297, 15.54], [8.793, 5.711, 17.703], [2.059, 6.97, 19.642], [5.745, 2.124, 18.021], [6.928, 7.463, 14.461], [5.46, 5.15, 18.498], [3.392, 5.194, 15.675], [5.61, 2.277, 16.254], [0.355, 6.431, 15.756], [4.403, 3.386, 13.367], [6.314, 0.126, 14.339], [0.776, 8.876, 12.218], [4.125, 7.615, 19.426], [9.303, 6.937, 16.538], [3.689, 9.188, 18.47], [10.35, 3.902, 15.438], [1.349, 0.716, 14.076], [5.618, 6.352, 14.809], [4.676, 4.602, 10.843], [3.903, 8.469, 16.806], [3.944, 5.551, 13.395], [9.334, 1.907, 16.094], [6.82, 7.379, 12.783]]}, "run_times": ["melt and quench of 2 cells with the learned potential PET-MAD, 64 runs (164 atoms): 3,118 to 6,490 s each on 4 vCPUs (AMD EPYC).", "r²SCAN relaxation in VASP, 128 runs (164 atoms): 824 to 10,440 s each on 16 vCPUs (AMD EPYC, Intel Xeon).", "HSE06 single point in VASP, 4 runs (164 atoms): 1,146 to 2,116 s each on 16 vCPUs (AMD EPYC)."]}